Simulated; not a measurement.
{"formula": "Ba2Cu2O5", "space_group": "Pna2_1", "property": "Seebeck coefficient against doping and temperature", "of": {"carriers": "holes"}, "method": {"name": "Boltzmann equation at a constant relaxation time, on r²SCAN's bands with spin–orbit coupling", "program": "The DFT code and BoltzTraP2 26.3.1", "known_error": "In our only tests with gaps over 1 eV in r²SCAN, on three oxides and TiCoSb, whose gaps reach 2.2 eV, it fell short of all 14 measured coefficients, typically by a third. Our checks add no k-points between the lines that a note describes, so a value can occasionally be off by several times what they show, above all where many bands cross near an edge, as in a supercell."}, "notes": ["Each mass is that of one parabolic band with as many holes and the same conductivity or Seebeck coefficient. Those are of the holes alone, and count the undoped crystal's own among them.", "The values without an axis are for grains of all orientations side by side.", "While one sign of carrier conducts, the coefficient depends on how the relaxation time changes with energy, and not on its length. The second set of values has scattering in proportion to the density of states, which in doped crystals missed measurements by more, nearly always falling short, and sometimes had the wrong sign.", "Doping only moves the Fermi level in the static crystal's bands, which is crude at 10²¹ per cm³. Phonon drag and polarons are left out, and whether the crystal can be so doped or so heated isn't calculated.", "The remaining notes are on the crystal's structure and ground state.", "In our tests on oxides and fluorides of Cu or Ag that is beyond divalent, the gap in r²SCAN was typically 45 to 65% narrower than HSE06's, which may itself be too wide."], "caution": "Some of these results are doubtful; see the notes after them.", "values": {"net_doping_per_cm3": [1e+18, 1e+19, 1e+20, 1e+21], "seebeck_coefficient_microvolt_per_K": {"300 K": [796, 598, 400, 200], "600 K": [852, 654, 455, 257], "900 K": [null, 642, 494, 296]}, "seebeck_coefficient_with_scattering_by_density_of_states_microvolt_per_K": {"300 K": [789, 591, 393, 195], "600 K": [851, 654, 455, 258], "900 K": [-549, 546, 500, 305]}, "seebeck_coefficient_by_axis_microvolt_per_K": {"a": {"300 K": [815, 617, 419, 220], "600 K": [875, 680, 481, 284], "900 K": [-615, 508, 514, 318]}, "b": {"300 K": [812, 613, 415, 215], "600 K": [862, 664, 465, 267], "900 K": [470, 687, 502, 304]}, "c": {"300 K": [null, null, null, null], "600 K": [null, null, null, null], "900 K": [null, null, null, null]}}, "conductivity_over_relaxation_time_1e18_per_ohm_m_s": {"300 K": [0.0019, 0.019, 0.19, 1.7], "600 K": [0.0011, 0.011, 0.11, 1.0], "900 K": [0.0028, 0.0084, 0.081, 0.78]}, "conductivity_over_relaxation_time_by_axis_1e18_per_ohm_m_s": {"a": {"300 K": [0.00082, 0.0082, 0.081, 0.76], "600 K": [0.00057, 0.0057, 0.057, 0.55], "900 K": [0.0048, 0.0054, 0.047, 0.46]}, "b": {"300 K": [0.0017, 0.017, 0.17, 1.6], "600 K": [0.0011, 0.011, 0.11, 1.1], "900 K": [0.0017, 0.0087, 0.085, 0.83]}, "c": {"300 K": [null, null, null, null], "600 K": [null, null, null, null], "900 K": [null, null, null, null]}}, "undoped_seebeck_coefficient_microvolt_per_K": {"600 K": -570, "900 K": -440}, "undoped_seebeck_coefficient_with_scattering_by_density_of_states_microvolt_per_K": {"600 K": -960, "900 K": -713}, "undoped_seebeck_coefficient_by_axis_microvolt_per_K": {"a": {"600 K": -1046, "900 K": -733}, "b": {"600 K": null, "900 K": 139}, "c": {"600 K": null, "900 K": null}}, "undoped_conductivity_over_relaxation_time_1e18_per_ohm_m_s": {"600 K": 3.7e-05, "900 K": 0.0033}, "undoped_conductivity_over_relaxation_time_by_axis_1e18_per_ohm_m_s": {"a": {"600 K": 7.4e-05, "900 K": 0.0072}, "b": {"600 K": 1.9e-05, "900 K": 0.0015}, "c": {"600 K": null, "900 K": null}}, "undoped_carriers_of_each_sign_per_cm3": {"600 K": 8600000000000000.0, "900 K": 9.4e+17}, "fermi_level_below_the_valence_band_top_eV": {"300 K": [-0.2, -0.14, -0.08, -0.02], "600 K": [-0.44, -0.32, -0.2, -0.08], "900 K": [-0.66, -0.52, -0.34, -0.16]}, "conductivity_mass_in_electron_masses": {"300 K": [15, 15, 15, 17], "600 K": [26, 26, 26, 27], "900 K": [35, 35, 35, 36]}, "seebeck_mass_in_electron_masses": {"300 K": [10, 10, 10, 9.6], "600 K": [8.0, 8.0, 8.0, 7.8], "900 K": [null, 7.2, 7.2, 7.1]}, "highest_power_factor_over_relaxation_time_1e10_W_per_m_K2_s": {"300 K": 6.8, "600 K": 6.8, "900 K": null}, "doping_at_that_power_factor_per_cm3": {"300 K": 1e+21, "600 K": 1e+21, "900 K": null}, "seebeck_coefficient_at_that_power_factor_microvolt_per_K": {"300 K": 200, "600 K": 257, "900 K": null}, "gap_of_these_bands_eV": 1.32}, "structure": {"cell": {"a": 10.596, "b": 4.125, "c": 13.91}, "sites": [["Ba", "4a", 0.0434, 0.1818, 0], ["Ba", "4a", 0.2088, 0.171, 0.3227], ["Cu", "4a", 0.0126, 0.3406, 0.708], ["Cu", "4a", 0.2346, 0.1569, 0.6188], ["O", "4a", 0.044, 0.6642, 0.331], ["O", "4a", 0.0819, 0.3274, 0.5865], ["O", "4a", 0.1255, 0.4425, 0.1624], ["O", "4a", 0.164, 0.1617, 0.7405], ["O", "4a", 0.2085, 0.672, 0.9964]], "relaxed_in": "r²SCAN", "starting_structure": "a calculated one from the Materials Project"}, "ground_state": {"method": "r²SCAN", "program": "dft", "energy_above_hull_meV_per_atom": 28, "magnetic_order": "none"}, "notes_on_the_results": {"notes": ["The undoped crystal's own electrons and holes change the coefficient by 10 μV/K or more up to 10¹⁹ per cm³ at 900 K, and the second set's often at heavier doping and lower temperature too. Those values, of which some even have their sign reversed, hang on the gap, and on giving electrons and holes the same relaxation time. r²SCAN usually makes a gap too narrow.", "The holes are so heavy that they may hop rather than move in bands, which the calculation assumes.", "The bands have a gap of 1.32 eV, against a gap of 1.33 eV without spin–orbit coupling.", "The sums count the calculated bands' states within 1.2 eV of the band edges, with BoltzTraP2's limit on the Fermi function's argument (fd._FD_XMAX) set to 60. For the second set, our script finds the mean squared velocity at each energy in bins of 0.005 meV, on up to eight randomly shifted k-meshes.", "BoltzTraP2 interpolated the bands from 342 k-points that symmetry leaves distinct, and misses further points near the edges by about 1 meV. The crystal's lattice planes lie up to 13.9 Å apart, so each k-point near a band edge was put on a line of 16 across the zone, at right angles to those planes. As a check, the sums were repeated with lines of half as many, and with a Fourier series that is smoother from one line to the next, each time with other random shifts. That changes the given tables of Seebeck coefficients and conductivities by 5% or less, with a coefficient's size taken as at least 86 μV/K and at most 500. Any that it changes by over 5%, or doesn't give, is null, as is an axis's coefficient wherever its conductivity is. So is any mass or power factor that rests on one, or itself changes by over 10%, or whose best doping isn't settled.", "The undoped values hang on the gap, and the coefficient above all on the assumption that electrons and holes have the same relaxation time. At 600 K they hold only for a perfect crystal, since a real one's defects can outnumber so few carriers. At 300 K so few carriers cross the gap that they aren't given.", "The highest power factor is sought among the dopings of 10¹⁷ to 10²¹ per cm³ that give the coefficient the carriers' own sign, and leave the Fermi level within 0.5 eV of the gap. At 300 and 600 K it is still rising at one of those limits.", "The remaining notes are on the crystal's structure and ground state.", "Learned potentials relaxed some other structures of this formula and put them higher, and DFT didn't calculate them, so one may still be lower."]}, "run_times": {"this_property": ["r²SCAN+SOC single point with band energies, 3 runs (36 atoms, 20 k-points): from 88 s (bands at 9 k-points) to 4.9 min (bands at 81 k-points) on 16 vCPUs (Intel Xeon), summing to 9.7 min.", "r²SCAN+SOC single point with band energies, 3 runs (36 atoms, 20 k-points): from 5.3 min to 6.9 min (both of those: bands at 91 k-points) on 16 vCPUs (Intel Xeon), summing to 18 min.", "BoltzTraP2, band interpolation and Boltzmann transport, 3 runs (36 atoms, 72 bands): from 30 s (189 irreducible k-points) to 68 s (342 irreducible k-points) on 4 vCPUs, summing to 2.1 min.", "Together these used 7.4 vCPU-hours."]}}